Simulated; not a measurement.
{"material": "amorphous SiO₂/largely crystalline HfO₂ with an oxide layer of Mg, at 10.9×10¹⁴ cations/cm²", "family": "thinner and thicker dipole layers between amorphous silica and largely crystalline hafnia", "design": {"dopant": "Mg", "codopant": null, "share": 50, "cations": 12}, "added_cations_1e14_per_cm2": {"Mg": 10.88}, "method": "Learned potentials made this structure. NEP89 quenched the two films, and PET-MAD relaxed them, and then, with every mass set to 25 u, melted the middle of the stack at 5000 K, held it at 3200 K for 4.5 ps, cooled it to 1400 K in 9 ps and then to 100 K, and relaxed it. r²SCAN at 500 eV (PAW, Γ point, dipole correction) then relaxed it for up to 12 steps, towards 0.12 eV/Å. Atoms tagged 0 stayed where the potentials put them, and those tagged 2 moved as one body. The undoped stacks' and crystalline oxides' values were calculated beforehand in the DFT code, with the same PAW files. A threshold shift is the vacuum step of a blank, which is the same stack with a layer of HfO₂, less this stack's. The blank's layer has as many cations as this one. What HSE06 adds to the blank is taken from a blank with eight. No cell was tested for whether bonds still join the silica to the hafnia.", "check_against_measurements": "At this dose the method failed its check. With La, Al and Y, mean shifts from the blank were 0.37 V off, where predicting no shift gives 0.29, though the three came out in the measured order. From the stack with no layer, which wasn't the check's zero, they were 0.20 V off. The measured values were interpolated or scaled from other doses, and the other elements and quantities are unchecked at this one. Measured with Mg alone, in other stacks: −0.2 V (Ritzenthaler et al., ICICDT 2015) and −0.5 V (Sato et al., VLSI Symposium 2008), both at unknown doses.", "limits": "There is no silicon channel, gate metal or fixed charge, and the layer was put at the interface by hand. The potentials have no explicit long-range electrostatics. PET-MAD's energies favour large dipoles more than r²SCAN's do, so it probably exaggerates differences between layers. The slab's free faces can set its gap. The melt's height is fixed by an assumed volume for each oxide, which the added thickness mostly repeats.", "note": "This is one small glass. Its step scatters from glass to glass by 0.6 to 1.2 V, depending on the layer, so only the mean of many is a prediction. A state's shares are as the DFT code divides it among the atoms, and another division would give other shares.", "zero_of_the_shifts": "The blank only adds HfO₂ to HfO₂, which should shift nothing, yet its vacuum step lies 0.41 ± 0.05 V from that of the stack with no layer, for an unknown cause. So the zero of these shifts is unsure by about that much, and those from the blank were mostly more negative than the measured ones.", "threshold_shift_of_all_cells_V": {"mean": -0.498, "standard_error": 0.091, "cells": 128, "mean_from_the_stack_with_no_layer": -0.088}, "r2SCAN": {"vacuum_step_hafnia_less_silica_eV": -1.205, "slab_gap_eV": 3.838, "highest_filled_state_shares": {"O": 0.94, "Si": 0.04, "Hf": 0.0, "Mg": 0.01}, "lowest_empty_state_shares": {"O": 0.39, "Si": 0.0, "Hf": 0.61, "Mg": 0.0}, "threshold_shift_V": -0.74, "largest_force_left_eV_per_angstrom": 0.106, "dopants": {"Mg": {"effective_coordination_number": 4.42, "oxygen_bond_angstrom": 2.041, "share_of_its_oxygens_on_Si": 0.64, "share_of_its_oxygens_on_Hf": 0.44}}, "Si_O_Si_bridges": 36, "oxygens_on_one_Si": 23, "O_O_bonds": 0}, "structure_from_the_learned_potentials": {"cell_angstrom": [10.5, 10.5, 29.0], "elements": "O O O O O Si Si O O O O O O O Si O O Si O O O Si Si Si Si O O Si O O O Si O Si O O O O O O O Si O O O Si O Si O O Si Si O O Si O Si O O Si Si O O O Si O Si O O Si O Si Hf Hf Hf Hf Hf O O O O Hf O O Hf O Hf Hf Hf O O O O Hf O Hf O O O O O O O O O O O O O O O Hf Hf O Hf O Hf O O O Hf O Hf O O O O Hf O Hf O Hf Hf Hf O O O O O O O O O Hf Mg O O O O O Mg Mg O O Mg Mg Mg Mg O Mg O Mg O Mg O Mg O Mg", "tags": "111011110011111000011110100010110000011011011000010000010010110001100001212121212122212122111222111222212211211212212212111122111111212212212211111111111111111111111111", "positions_angstrom": [[5.517, 6.311, 12.029], [2.6, 10.467, 10.233], [2.056, 4.607, 10.18], [6.349, 4.383, 5.877], [6.83, 8.992, 9.326], [7.024, 5.521, 15.727], [2.085, 4.932, 13.653], [5.692, 5.432, 14.629], [3.03, 7.819, 6.23], [0.044, 4.913, 8.608], [6.76, 6.908, 16.526], [0.59, 2.275, 12.27], [1.328, 1.54, 14.703], [8.537, 5.784, 15.211], [1.844, 2.023, 13.267], [4.617, 9.996, 6.398], [5.6, 1.878, 5.884], [1.66, 4.864, 8.664], [2.139, 3.711, 7.632], [2.396, 7.873, 10.718], [7.694, 7.624, 11.65], [7.34, 0.151, 14.421], [2.508, 8.964, 9.597], [7.954, 4.515, 6.142], [4.938, 6.472, 13.534], [3.749, 8.804, 8.578], [10.024, 2.492, 7.563], [2.183, 3.877, 6.011], [6.658, 2.955, 9.905], [4.959, 3.397, 7.957], [2.014, 8.85, 14.464], [7.801, 3.359, 10.971], [3.728, 3.622, 5.581], [8.817, 10.15, 6.278], [9.662, 0.844, 5.546], [1.021, 2.878, 5.416], [1.15, 9.013, 8.576], [3.395, 5.917, 13.284], [6.516, 6.427, 9.507], [2.187, 6.271, 8.069], [8.057, 2.39, 12.155], [3.737, 0.601, 11.211], [5.723, 0.973, 8.356], [1.588, 5.149, 15.131], [9.664, 9.526, 10.495], [6.803, 7.678, 8.428], [1.872, 5.429, 5.602], [10.202, 9.527, 9.06], [5.679, 7.827, 7.26], [2.98, 0.976, 12.659], [5.149, 3.364, 6.329], [10.038, 2.383, 5.935], [9.385, 9.998, 7.779], [8.171, 4.303, 7.757], [5.798, 0.552, 6.774], [4.344, 1.891, 10.373], [9.48, 3.697, 8.505], [8.848, 3.365, 5.395], [7.663, 4.931, 11.362], [4.233, 8.568, 7.064], [6.902, 6.351, 11.097], [9.271, 3.326, 10.072], [7.244, 10.468, 6.394], [8.555, 5.945, 5.625], [9.135, 7.288, 6.344], [8.906, 1.33, 17.694], [5.371, 2.33, 9.163], [8.223, 7.359, 7.703], [0.26, 7.228, 6.522], [1.817, 6.752, 6.558], [8.934, 8.699, 5.543], [0.432, 9.21, 14.315], [0.944, 1.341, 23.168], [2.448, 2.952, 18.156], [3.538, 3.091, 22.084], [10.192, 8.373, 19.361], [8.786, 6.591, 22.06], [3.708, 3.068, 19.9], [2.422, 4.839, 21.788], [8.952, 8.302, 17.755], [7.667, 4.842, 21.776], [5.111, 4.839, 19.546], [4.909, 3.095, 23.557], [7.351, 10.085, 23.594], [6.203, 1.339, 23.18], [9.225, 10.157, 19.889], [3.539, 6.592, 22.081], [10.333, 5.187, 16.142], [8.784, 10.09, 22.059], [2.095, 3.088, 23.605], [3.839, 4.85, 17.878], [0.965, 1.634, 17.658], [0.034, 10.092, 13.041], [6.204, 4.84, 23.177], [10.153, 3.09, 23.535], [0.948, 4.838, 23.17], [4.768, 9.999, 11.792], [6.219, 3.218, 19.36], [2.667, 3.437, 13.39], [4.948, 1.347, 21.598], [4.949, 8.341, 21.597], [7.352, 6.591, 23.591], [2.094, 6.591, 23.597], [6.201, 9.002, 18.197], [7.668, 8.34, 21.773], [10.195, 1.344, 21.579], [1.026, 3.096, 19.683], [8.978, 3.086, 19.81], [10.196, 8.345, 21.58], [9.084, 5.147, 17.844], [6.147, 6.484, 19.349], [6.205, 8.338, 23.175], [2.416, 6.374, 18.214], [7.352, 3.092, 23.593], [0.947, 8.342, 23.168], [3.648, 6.529, 19.951], [3.537, 10.094, 22.08], [4.908, 10.094, 23.552], [1.19, 4.695, 17.757], [2.093, 10.091, 23.601], [2.057, 9.08, 16.699], [8.993, 6.609, 19.982], [5.011, 1.431, 19.461], [6.186, 1.206, 17.729], [10.154, 6.592, 23.535], [4.908, 6.592, 23.557], [9.821, 8.021, 14.245], [4.901, 8.25, 19.405], [3.656, 2.812, 16.175], [4.754, 1.18, 16.28], [1.205, 9.36, 18.52], [10.279, 4.864, 19.459], [8.785, 3.092, 22.06], [10.177, 1.509, 19.353], [2.42, 1.343, 21.785], [10.196, 4.839, 21.582], [3.589, 1.241, 18.107], [2.423, 8.344, 21.787], [4.946, 4.845, 21.597], [1.295, 7.241, 16.772], [10.152, 10.096, 23.534], [7.667, 1.34, 21.782], [5.942, 0.967, 14.654], [10.247, 1.46, 15.98], [6.582, 9.353, 11.222], [7.297, 9.519, 15.648], [6.632, 4.203, 16.596], [3.91, 9.915, 15.904], [0.949, 6.607, 19.529], [0.248, 9.867, 15.866], [2.493, 6.152, 11.34], [3.778, 9.527, 13.712], [8.68, 1.062, 14.715], [7.62, 10.049, 12.925], [9.422, 1.198, 12.76], [5.504, 8.476, 16.241], [4.667, 4.385, 16.109], [9.15, 8.728, 12.364], [1.051, 5.34, 12.489], [0.486, 3.908, 11.27], [4.213, 10.077, 20.007], [7.736, 10.12, 17.694], [4.928, 7.918, 14.228], [7.629, 2.979, 17.973], [9.909, 3.386, 15.794], [8.552, 7.958, 15.747], [3.682, 7.956, 17.702], [7.786, 6.782, 18.37]]}, "structure_after_r2SCAN": {"cell_angstrom": [10.5, 10.5, 29.0], "elements": "O O O O O Si Si O O O O O O O Si O O Si O O O Si Si Si Si O O Si O O O Si O Si O O O O O O O Si O O O Si O Si O O Si Si O O Si O Si O O Si Si O O O Si O Si O O Si O Si Hf Hf Hf Hf Hf O O O O Hf O O Hf O Hf Hf Hf O O O O Hf O Hf O O O O O O O O O O O O O O O Hf Hf O Hf O Hf O O O Hf O Hf O O O O Hf O Hf O Hf Hf Hf O O O O O O O O O Hf Mg O O O O O Mg Mg O O Mg Mg Mg Mg O Mg O Mg O Mg O Mg O Mg", "tags": "111011110011111000011110100010110000011011011000010000010010110001100001212121212122212122111222111222212211211212212212111122111111212212212211111111111111111111111111", "positions_angstrom": [[5.518, 6.324, 11.842], [2.62, 10.524, 10.146], [2.062, 4.624, 10.178], [6.349, 4.383, 5.877], [6.84, 8.992, 9.306], [7.113, 5.476, 15.472], [2.178, 4.914, 13.552], [5.765, 5.41, 14.395], [3.03, 7.819, 6.23], [0.044, 4.913, 8.608], [6.864, 6.877, 16.256], [0.652, 2.217, 12.125], [1.452, 1.5, 14.555], [8.609, 5.712, 14.914], [1.913, 2.002, 13.119], [4.617, 9.996, 6.398], [5.6, 1.878, 5.884], [1.66, 4.864, 8.664], [2.139, 3.711, 7.632], [2.385, 7.944, 10.735], [7.76, 7.552, 11.562], [7.426, 0.148, 14.223], [2.511, 9.001, 9.582], [7.954, 4.515, 6.142], [4.989, 6.466, 13.356], [3.749, 8.804, 8.578], [10.024, 2.492, 7.563], [2.183, 3.877, 6.011], [6.696, 2.93, 9.863], [4.959, 3.397, 7.957], [2.101, 8.782, 14.287], [7.822, 3.316, 10.945], [3.728, 3.622, 5.581], [8.817, 10.15, 6.278], [9.662, 0.844, 5.546], [1.021, 2.878, 5.416], [1.15, 9.013, 8.576], [3.451, 5.91, 13.128], [6.546, 6.382, 9.43], [2.187, 6.271, 8.069], [8.095, 2.327, 12.105], [3.79, 0.604, 11.119], [5.723, 0.973, 8.356], [1.82, 5.128, 15.068], [9.634, 9.579, 10.479], [6.803, 7.678, 8.428], [1.872, 5.429, 5.602], [10.202, 9.527, 9.06], [5.679, 7.827, 7.26], [3.058, 0.952, 12.566], [5.149, 3.364, 6.329], [10.038, 2.383, 5.935], [9.385, 9.998, 7.779], [8.171, 4.303, 7.757], [5.798, 0.552, 6.774], [4.36, 1.935, 10.346], [9.48, 3.697, 8.505], [8.848, 3.365, 5.395], [7.666, 4.883, 11.333], [4.233, 8.568, 7.064], [6.943, 6.303, 11.006], [9.292, 3.304, 10.062], [7.244, 10.468, 6.394], [8.555, 5.945, 5.625], [9.135, 7.288, 6.344], [8.982, 1.311, 17.43], [5.39, 2.34, 9.143], [8.223, 7.359, 7.703], [0.26, 7.228, 6.522], [1.817, 6.752, 6.558], [8.934, 8.699, 5.543], [0.524, 9.142, 14.15], [1.02, 1.307, 22.871], [2.504, 2.919, 17.893], [3.615, 3.057, 21.786], [10.28, 8.332, 19.083], [8.863, 6.557, 21.763], [3.778, 3.04, 19.609], [2.498, 4.806, 21.491], [9.03, 8.277, 17.498], [7.744, 4.808, 21.478], [5.185, 4.807, 19.255], [4.986, 3.061, 23.26], [7.428, 10.051, 23.296], [6.28, 1.305, 22.882], [9.274, 10.121, 19.598], [3.616, 6.559, 21.784], [10.418, 5.201, 15.865], [8.861, 10.057, 21.762], [2.172, 3.054, 23.307], [3.909, 4.818, 17.599], [1.044, 1.58, 17.416], [0.116, 10.021, 12.889], [6.28, 4.807, 22.88], [10.23, 3.056, 23.238], [1.024, 4.804, 22.873], [4.805, 9.971, 11.658], [6.281, 3.185, 19.103], [2.714, 3.43, 13.191], [5.025, 1.313, 21.301], [5.026, 8.307, 21.299], [7.429, 6.557, 23.294], [2.171, 6.557, 23.3], [6.283, 8.976, 17.95], [7.744, 8.306, 21.475], [10.272, 1.31, 21.281], [1.105, 3.051, 19.424], [9.053, 3.063, 19.507], [10.273, 8.311, 21.283], [9.185, 5.167, 17.537], [6.217, 6.45, 19.065], [6.282, 8.304, 22.878], [2.482, 6.335, 17.938], [7.428, 3.058, 23.296], [1.024, 8.308, 22.871], [3.718, 6.493, 19.658], [3.613, 10.06, 21.783], [4.984, 10.06, 23.255], [1.251, 4.665, 17.528], [2.17, 10.057, 23.304], [2.148, 9.084, 16.499], [9.065, 6.567, 19.694], [5.069, 1.394, 19.173], [6.268, 1.171, 17.472], [10.231, 6.558, 23.237], [4.984, 6.558, 23.259], [9.932, 7.931, 14.096], [4.968, 8.215, 19.123], [3.746, 2.786, 15.887], [4.842, 1.176, 16.012], [1.294, 9.372, 18.317], [10.352, 4.831, 19.172], [8.862, 3.058, 21.763], [10.256, 1.466, 19.08], [2.497, 1.309, 21.488], [10.273, 4.805, 21.285], [3.657, 1.212, 17.818], [2.5, 8.31, 21.49], [5.023, 4.812, 21.3], [1.326, 7.264, 16.569], [10.228, 10.063, 23.237], [7.744, 1.306, 21.485], [6.042, 0.979, 14.409], [10.327, 1.444, 15.75], [6.626, 9.317, 11.177], [7.372, 9.506, 15.428], [6.7, 4.174, 16.354], [4.0, 9.914, 15.654], [1.031, 6.579, 19.269], [0.329, 9.844, 15.667], [2.47, 6.197, 11.291], [3.826, 9.502, 13.542], [8.774, 1.034, 14.503], [7.712, 10.003, 12.753], [9.497, 1.092, 12.526], [5.589, 8.458, 16.01], [4.727, 4.371, 15.851], [9.208, 8.647, 12.268], [1.051, 5.354, 12.488], [0.494, 3.921, 11.262], [4.27, 10.042, 19.709], [7.832, 10.087, 17.474], [5.008, 7.911, 14.034], [7.674, 2.911, 17.723], [10.079, 3.386, 15.508], [8.608, 7.934, 15.535], [3.767, 7.918, 17.411], [7.863, 6.753, 18.104]]}, "run_times": ["melt and quench of 2 cells with the learned potential PET-MAD, 64 runs (168 atoms): 2,048 to 5,435 s each on 4 vCPUs (AMD EPYC, Intel Xeon).", "r²SCAN relaxation, 128 runs (168 atoms): 111 to 1,016 s each on 16 vCPUs (AMD EPYC, Intel Xeon).", "HSE06 single point, 4 runs (168 atoms): 385 to 671 s each on 16 vCPUs (AMD EPYC, Intel Xeon)."]}